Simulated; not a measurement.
{"formula": "Na2Pb3ThS6", "space_group": "C2/m", "property": "electric field gradients and quadrupole couplings", "method": {"name": "r²SCAN+rVV10", "program": "dft", "known_error": "In our tests on 74 crystals, 83 quadrupole couplings of various elements lay typically 10% from the measured ones, and within 25% four times in five, though small ones can be far off."}, "notes": ["The gradients are for atoms at rest. Vzz is the tensor's principal value of largest size. A coupling is the size of eQVzz/h, for the isotope's tabulated quadrupole moment Q (Stone, IAEA, INDC(NDS)-0833, 2021). A site's number counts its element's sites in the structure's order.", "Spin–orbit coupling is left out, which can move the gradients at and beside Pb and Th. In our tests it moved some heavy elements' by next to nothing, and Bi's in Bi₂Se₃ by over half.", "The remaining notes are on the crystal's structure and ground state.", "The gap in r²SCAN+rVV10 is typically 20 to 30% too narrow, by our tests.", "With spin–orbit coupling a gap in r²SCAN+rVV10 is usually too narrow, so it needn't be nearer the real one than the gap without."], "caution": "Some of these results are doubtful; see the notes after them.", "structure": {"cell": {"a": 7.135, "b": 12.322, "c": 7.242, "beta": 108.69}, "sites": [["Na", "4g", 0, 0.167, 0], ["Pb", "2c", 0, 0, 0.5], ["Pb", "4h", 0, 0.3323, 0.5], ["Th", "2b", 0, 0.5, 0], ["S", "4i", 0.2652, 0, 0.2466], ["S", "8j", 0.238, 0.3416, 0.234]], "relaxed_in": "r²SCAN+rVV10", "starting_structure": "a calculated one from the Alexandria database"}, "values": {"sites": {"Na": {"Vzz_1e21_V_per_m2": -0.199, "asymmetry": 0.52, "Vzz_axis": "at 14° to its shortest bond (to S)", "isotope": "23Na", "quadrupole_coupling_size_MHz": 0.499, "highest_NQR_line_MHz": 0.261}, "Pb1": {"Vzz_1e21_V_per_m2": 14.5, "asymmetry": 0.11}, "Pb2": {"Vzz_1e21_V_per_m2": -5.29, "asymmetry": 0.5}, "Th": {"Vzz_1e21_V_per_m2": 7.46, "asymmetry": 0.87, "isotope": "229Th", "quadrupole_coupling_size_MHz": 561, "highest_NQR_line_MHz": 152}, "S1": {"Vzz_1e21_V_per_m2": -1.72, "asymmetry": 0.37, "isotope": "33S", "quadrupole_coupling_size_MHz": 2.89, "highest_NQR_line_MHz": 1.48}, "S2": {"Vzz_1e21_V_per_m2": -2.01, "asymmetry": 0.35, "isotope": "33S", "quadrupole_coupling_size_MHz": 3.37, "highest_NQR_line_MHz": 1.72}}}, "ground_state": {"method": "r²SCAN+rVV10", "program": "dft", "energy_above_hull_meV_per_atom": 8, "magnetic_order": "none"}, "notes_on_the_results": {"notes": ["We haven't compared a gradient at Pb1, Pb2 and Th with measurement, so the known error doesn't cover it.", "Where the asymmetry is near 1, Vzz's sign and axis say little."]}, "run_times": {"this_property": ["r²SCAN+rVV10 single point with electric field gradients (12 atoms, 135 k-points): 20 s on 16 vCPUs (Intel Xeon)."]}}